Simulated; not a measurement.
{"formula": "K2TlRuCl6", "space_group": "P-1", "property": "effective masses", "method": {"name": "r²SCAN+rVV10 without spin–orbit coupling or phonons, as the bare bands' conductivity masses, averaged over each edge's carriers at 300 K", "program": "The DFT code and BoltzTraP2 26.3.1", "known_error": "We have no test on magnets or on bands as narrow as its holes', whose masses depend strongly on the functional, and whose real carriers often hop as small polarons."}, "notes": ["A carrier's mass is the harmonic mean over directions.", "The distance to the next band is the least at one k-point, among the states within 0.1 eV of the edge.", "Spin–orbit coupling on its heavy atoms can change the masses markedly.", "The moments are held in their order, which a real crystal may have lost at 300 K. Another order, even of nearly the same energy, can halve or double a heavy mass.", "Values are capped at 50 mₑ. A heavier mass is only rough, and the interpolation's noise can make it far too light.", "The remaining notes are on the crystal's structure and ground state.", "Without a U, the gap in r²SCAN+rVV10 of a compound with moments on an open d shell can be several times too narrow.", "The magnetic orders were compared without spin–orbit coupling, which is strong on Ru, and can change which is lowest.", "r²SCAN+rVV10 can choose the wrong magnetic order, or give one to a crystal that really has none."], "caution": "Some of these results are doubtful; see the notes after them.", "values": {"electron_mass_mₑ": 2.2, "electron_masses_by_direction_mₑ": {"along [11−1]": 0.91, "at 8° from [1−11]": 3.5, "at 5° from [1−1−1]": "over 50"}, "electron_density_of_states_mass_mₑ": 4.4, "effective_density_of_conduction_states_at_300_K_per_cm3": 2.4e+20, "distance_to_the_next_conduction_band_of_its_spin_eV": 0.95, "hole_mass_mₑ": 4.9, "hole_masses_by_direction_mₑ": {"at 17° from [1−1−1]": 2.4, "at 18° from [1−11]": 5.5, "at 8° from [11−1]": "over 50"}, "hole_density_of_states_mass_mₑ": 5.5, "effective_density_of_valence_states_at_300_K_per_cm3": 3.3e+20, "distance_to_the_next_valence_band_of_its_spin_eV": 0.0}, "structure": {"cell": {"a": 6.794, "b": 7.039, "c": 7.55, "alpha": 63.88, "beta": 63.53, "gamma": 64.48}, "sites": [["K", "2i", 0.2664, 0.2269, 0.2732], ["Tl", "1a", 0, 0, 0], ["Ru", "1h", 0.5, 0.5, 0.5], ["Cl", "2i", 0.1774, 0.372, 0.6518], ["Cl", "2i", 0.2758, 0.7941, 0.6526], ["Cl", "2i", 0.3922, 0.7276, 0.1947]], "relaxed_in": "r²SCAN+rVV10", "starting_structure": "a calculated one from the Alexandria database"}, "ground_state": {"method": "r²SCAN+rVV10", "program": "dft", "energy_above_hull_meV_per_atom": 47, "magnetic_order": "antiferromagnetic"}, "notes_on_the_results": {"notes": ["Electrons: 0.91 mₑ along [11−1], 3.52 at 8° from [1−11] and 190 at 5° from [1−1−1], with a harmonic mean of 2.16. Their density-of-states mass, with all bands and valleys, is 4.45 mₑ. At the edge's own wavevector, the next band of its spin lies 1.01 eV higher. Among the states within 0.1 eV of the edge, that vertical distance falls to about 0.95 eV.", "Holes: 2.41 mₑ at 17° from [1−1−1], 5.51 at 18° from [1−11] and 71 at 8° from [11−1], with a harmonic mean of 4.91. Their density-of-states mass, with all bands and valleys, is 5.55 mₑ. At the edge's own wavevector, the next band of its spin lies 0.06 eV lower. Among the states within 0.1 eV of the edge, that vertical distance falls to zero.", "The gap of these bands, 0.53 eV, is well under HSE06's, 1.96, so their edges may be other states than the real ones, or have other shapes.", "The magnetic cell is twice as large as the crystal's primitive cell. That folds the bands, so the next band can be the same one, brought from another wavevector.", "The remaining notes are on the crystal's structure and ground state.", "The crystal's relaxation began in space group R-3 with 10 atoms in the primitive cell, and didn't keep that symmetry."]}, "run_times": {"this_property": ["r²SCAN+rVV10 single point with band energies, 5 runs (20 atoms, 108 k-points, spin-polarised): from 57 s (bands at 50 k-points) to 2.3 min (bands at 320 k-points) on 16 vCPUs (Intel Xeon), summing to 8.2 min.", "BoltzTraP2, band interpolation and Boltzmann transport (20 atoms, 10 bands, 582 irreducible k-points): 5 s on 4 vCPUs (AMD EPYC).", "Together these used 2.2 vCPU-hours."]}}